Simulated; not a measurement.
{"formula": "Mg4Au5Zn", "space_group": "P4/mmm", "property": "Bader charges", "method": {"name": "r²SCAN, with Bader's analysis of the density", "program": "our DFT code", "known_error": "In our tests on over 100 crystals, our DFT code's and VASP's mean charges of an element differed by 0.01 e in the median, and by about 0.3 e at most, in perchlorates, where our DFT code's match a calculation with all the electrons."}, "notes": ["Sites are numbered by element in the order of the structure's list, and are given only where an element's atoms differ by 0.05 e or more.", "A Bader charge is not an oxidation state: in a salt it's usually smaller, and in an alloy it also counts how the atoms share the space.", "Our own script averages the atoms' charges, and gives any maximum of the density on a bond between two like atoms of a non-metal or metalloid to those atoms.", "Electrons between the atoms, as in an electride, count as an atom's unless the density has a maximum there.", "The values leave out spin–orbit coupling."], "structure": {"cell": {"a": 3.261, "c": 16.076}, "sites": [["Mg", "2g", 0, 0, 0.1021], ["Mg", "2g", 0, 0, 0.3062], ["Au", "1c", 0.5, 0.5, 0], ["Au", "2h", 0.5, 0.5, 0.2041], ["Au", "2h", 0.5, 0.5, 0.4071], ["Zn", "1b", 0, 0, 0.5]], "relaxed_in": "r²SCAN", "starting_structure": "a calculated one from the Alexandria database"}, "values": {"mean_charges_e": {"Mg": 1.62, "Au": -1.41, "Zn": 0.56}, "charges_of_unlike_sites_e": {"Au1": -1.62, "Au2": -1.61, "Au3": -1.11}, "mean_basin_volumes_Å3": {"Mg": 5.6, "Au": 27.3, "Zn": 12.0}}, "ground_state": {"method": "r²SCAN", "program": "our DFT code", "energy_above_hull_meV_per_atom": 2, "magnetic_order": "none"}, "run_times": {"this_property": ["Our DFT code, r²SCAN single point with Bader charges (10 atoms, 484 k-points): 19 s on 4 vCPUs (AMD EPYC)."]}}